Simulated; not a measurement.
{"molecule": "Ni(CO)3(PH3)", "what": "The cross section and rate for the ionisation of tricarbonyl(phosphine)nickel by electrons, with its polarisability, in the gas", "formula": "C3H3NiO3P", "ligands": {"CO": "carbonyl", "PH3": "phosphine"}, "about": "Each species is calculated as one molecule in vacuum, in its lowest form found. Molecules are chosen to fill series, and some have never been made.", "series": ["The ions of M(CO)3(PH3), in the gas", "The ions of Ni(CO)3L (L neutral), in the gas", "The ions of Ni(CO)ₙ(PH3), in the gas"], "method": {"structure": "The lowest form found of the neutral, a singlet, from starts that the learned potential OrbMol-v2 proposed. It was relaxed in ωB97X-D3(BJ), in PySCF.", "cross_section": "The binary-encounter-Bethe (BEB) model of Kim and Rudd (Phys. Rev. A 50, 3954), a formula with no fitted constant, on the binding and kinetic energies of Hartree–Fock orbitals from PySCF 2.15.1. Those are in def2-TZVP. The level with the largest share (89%) of the orbital that ωB97X-D3(BJ)'s ion lacks is moved to ωB97M-V's vertical ionisation energy, as is any that lies above that, and the others keep Hartree–Fock's energies, which are often too deep. The rates depend strongly on those levels, so they're rougher than the peak. It's the total over all the ions that a collision gives, but leaves out excitation followed by autoionisation. Orbitals of like energies are listed together. Atoms beyond Ne have that basis uncontracted, and SBKJC core potentials, after Huo and Kim (Chem. Phys. Lett. 319, 576). Ionisation from those cores is left out.", "on_G₀W₀'s_levels": "The same sum, on ωB97X-D3(BJ)'s orbitals in that basis, with their binding energies from PySCF's G₀W₀ (density-fitted, by analytic continuation), and with no level moved. Each estimates a band of the photoelectron spectrum, without spin–orbit coupling, though beyond about 20 eV a real band often breaks up into satellites. Levels that DFT puts deeper than 40 eV only keep DFT's energies, and are marked so. A level's make-up is Löwdin's, in the free atoms' orbitals.", "dipole_and_polarisability": "ωB97M-V without its VV10 term, in PySCF, with all electrons in x2c-TZVPPall and diffuse functions. The polarisability is the electronic part alone, from the dipole in small static fields."}, "checks_against_measurements": ["On 1 measured peak cross section of a transition metal's compound, BEB on Hartree–Fock's levels is off by 0.30 Å² (2.0%), but that is too few to judge. BEB on G₀W₀'s levels is off by 9.7%.", "The rates, and the cross sections away from the peak, aren't checked.", "On 23 measured first photoelectron bands of transition metals' compounds (mostly closed shells), G₀W₀ is off by a mean of 0.25 eV (2.6%) and at most 0.7 eV, which passes the limit of 5% that was set beforehand. Their deeper levels aren't checked.", "On 16 measured polarisabilities (of hydrides, halides, three metallocenes and OsO4), ωB97M-V is off by a mean of 0.31 Å³ (3.6%), which passes the limit of 6% that was set beforehand, as do its trends. It had no case like this one, so this counts as unchecked."], "doubts": ["Some of these results are doubtful; see the notes after them."], "vertical_ionisation_energy_eV": {"ωB97M-V": 7.84, "PBE0-D3(BJ)": 7.96, "r²SCAN-D4": 8.36, "B2GP-PLYP-D3(BJ)": 9.96, "CCSD(T)": 8.35}, "Hartree–Fock_orbitals_[binding_eV,kinetic_eV,electrons]": [[9.4, 119.6, 2, "moved to the ionisation energy"], [9.9, 163.1, 4], [12.0, 200.9, 4], [13.3, 92.0, 2], [15.1, 21.2, 4], [16.9, 74.9, 4], [17.2, 54.6, 12], [18.3, 48.4, 2], [21.7, 69.5, 6], [24.2, 10.8, 2], [40.9, 77.9, 6], [85.2, 125.8, 6], [131.1, 66.3, 2], [309.4, 436.2, 6], [561.9, 794.4, 6]], "BEB_cross_section_Å²": {"8 eV": 0.0124, "10 eV": 0.195, "12 eV": 0.527, "15 eV": 1.17, "20 eV": 3.3, "30 eV": 7.8, "50 eV": 12.3, "70 eV": 14.0, "100 eV": 14.5, "200 eV": 12.9, "500 eV": 8.39, "1000 eV": 5.33}, "its_peak": {"eV": 100, "Å²": 14.5}, "BEB_rate_coefficient_for_Maxwellian_electrons_m³_per_s": {"kT = 2 eV": {"value": 3e-16, "with_the_methods'_highest_and_lowest_ionisation_energies": [1.6e-16, 3e-16]}, "kT = 3 eV": {"value": 2.1e-15, "with_the_methods'_highest_and_lowest_ionisation_energies": [1.4e-15, 2.1e-15]}, "kT = 5 eV": {"value": 1.3e-14, "with_the_methods'_highest_and_lowest_ionisation_energies": [1.1e-14, 1.3e-14]}, "kT = 10 eV": {"value": 7.8e-14, "with_the_methods'_highest_and_lowest_ionisation_energies": [7.2e-14, 7.8e-14]}}, "on_G₀W₀'s_levels": {"G₀W₀_levels_[binding_eV,kinetic_eV,electrons,make-up]": [[8.0, 138.0, 2, "49% Ni 3d"], [8.0, 165.7, 4, "62% Ni 3d"], [9.0, 202.0, 4, "86% Ni 3d"], [11.8, 79.5, 2, "48% P 3p, 34% Ni 3d"], [14.3, 21.5, 4, "47% H 1s, 45% P 3p"], [14.6, 77.7, 4, "31% C 2s, 24% C 2p"], [15.8, 55.1, 12, "66% O 2p, 30% C 2p"], [16.1, 52.2, 2, "36% O 2p, 23% C 2p"], [18.8, 72.3, 4, "55% O 2p, 20% O 2s"], [19.0, 61.2, 2, "37% O 2p, 26% C 2s"], [21.6, 10.7, 2, "57% P 3s, 36% H 1s"], [34.8, 79.0, 6, "57% O 2s"], [73.7, 125.7, 6, "99% Ni 3p", "DFT's"], [114.6, 66.1, 2, "97% Ni 3s", "DFT's"], [282.8, 435.4, 6, "99% C 1s", "DFT's"], [525.1, 793.7, 6, "100% O 1s", "DFT's"]], "BEB_cross_section_Å²": {"8 eV": 0.00113, "10 eV": 0.476, "12 eV": 1.05, "15 eV": 2.04, "20 eV": 5.17, "30 eV": 10.5, "50 eV": 15.5, "70 eV": 17.1, "100 eV": 17.6, "200 eV": 15.3, "500 eV": 9.88, "1000 eV": 6.25}, "its_peak": {"eV": 94, "Å²": 17.6}, "BEB_rate_coefficient_for_Maxwellian_electrons_m³_per_s": {"kT = 2 eV": 5.6e-16, "kT = 3 eV": 3.6e-15, "kT = 5 eV": 2.1e-14, "kT = 10 eV": 1.1e-13}, "agreement": "Its first level, at 7.98 eV, is 1% above ωB97M-V's vertical ionisation energy without its spin–orbit shift. Its peak is 21% above that on Hartree–Fock's levels, and its rate at kT = 3 eV is 73% above theirs."}, "in_ωB97M-V": {"dipole_moment_D": 2.55, "mean_polarisability_Å³": 15.1}, "atoms_in_ωB97X-D3(BJ)_Å": "Ni 0.000 0.000 0.000; C -0.773 -1.639 0.146; O -1.253 -2.665 0.239; C -0.945 1.278 0.883; O -1.533 2.077 1.437; C 0.305 0.456 -1.733; O 0.497 0.743 -2.816; P 1.971 -0.131 0.985; H 2.064 -0.222 2.388; H 2.845 -1.199 0.698; H 2.920 0.899 0.827", "notes_on_the_results": {"doubts": ["ωB97M-V is 0.51 eV from CCSD(T) for the vertical ionisation energy, so the main value is unsure.", "CCSD(T) is unsure, since its triples move it by 0.96 eV for the vertical ionisation energy.", "The double hybrid lies 1.60 eV outside the other functionals' range for the vertical ionisation energy. Either side may be wrong, as where one determinant describes a species badly."]}, "run_times": ["ωB97X-D3(BJ) relaxations of a neutral species, with its vibrations, and its single points in four functionals and with spin–orbit coupling, and its ions at that structure, its Hartree–Fock orbitals and its dipole in small fields, in PySCF (11 atoms): 1,043 s on 8 vCPUs (Intel Xeon).", "ωB97X-D3(BJ) single points of a neutral and its cation, with the neutral's Hartree–Fock orbitals and G0W0 levels, in PySCF (11 atoms): 209 s on 8 vCPUs (AMD EPYC)."]}